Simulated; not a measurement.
{"formula": "Sr3Sc2TeO9", "space_group": "P-3m1", "property": "point defect", "of": {"defect": "O vacancy", "site": ["O", "3e", 0.5, 0, 0]}, "method": {"name": "r²SCAN supercell at one k-point, searched from several starting structures in PBEsol, corrected for its size, and set against HSE06's band edges", "program": "VASP 6.6.1, with our DFT code for the band edges and the permittivity, and pydefect 0.10.1 for the correction", "known_error": "Seven anion vacancies' levels were 0.6 eV from measured ones on average; formation energies were 0.5 eV off for Schottky and Frenkel pairs, nearly all in halides, and a like calculation of neutral oxygen vacancies was 0.8 eV off."}, "notes": ["The remaining notes are on the crystal's structure and ground state.", "The gap in r²SCAN is typically 20 to 30% too narrow, by our tests."], "caution": "Some of these results are doubtful; see the notes after them.", "values": {"stable_charges": null, "transition_levels": null, "formation_energy_with_fermi_level_at_valence_band_top_eV": null, "formation_energy_with_fermi_level_in_mid_gap_eV": null}, "structure": {"cell": {"a": 5.71, "c": 7.01}, "sites": [["Sr", "1a", 0, 0, 0], ["Sr", "2d", "1/3", "2/3", 0.3109], ["Sc", "2d", "1/3", "2/3", 0.8385], ["Te", "1b", 0, 0, 0.5], ["O", "3e", 0.5, 0, 0], ["O", "6i", 0.1582, 0.8418, 0.6572]], "relaxed_in": "r²SCAN", "starting_structure": "a guess, made by putting other elements into another crystal's structure, and relaxing or resizing it with learned potentials"}, "ground_state": {"method": "r²SCAN", "program": "our DFT code", "energy_above_hull_meV_per_atom": 0, "magnetic_order": "none"}, "notes_on_the_results": {"notes": ["Charges from +2 to 0 were calculated, in a supercell of 90 atoms whose images lie 9.9 Å apart. There, at one mean-value k-point, away from Γ, VASP relaxed seven defect structures with PBEsol, and then, with r²SCAN, the best at each charge that the defect held. A relaxation stops, often at its first step in the second functional, once it is predicted to gain under 4 meV more in the first or 8 meV in the second, and that gain is counted. One that runs out of steps may have up to 50 meV left. The size correction (after Kumagai and Oba) uses a static permittivity of 29 to 43 by axis. Of two sites it is on the one that is lowest at a charge of +2, by 0.80 eV in PBEsol. Its other charges were started only there, and on another site its levels may differ.", "The band edges are HSE06's, by our DFT code, 5.1 eV apart. Aligned by the mean electrostatic potential, HSE06's valence-band top lies 0.70 eV below r²SCAN's, and its conduction-band bottom 0.30 eV above r²SCAN's, whose gap is 4.09 eV with the supercell's settings. These values leave out spin–orbit coupling, which hardly changes the ground state's gap. Unless it is said below, a deep level stays put while those edges move, so its depth changes by that edge's shift.", "The defect's levels aren't settled, since at a charge of +1 and 0 the whole cell rearranged. Started from the same rearrangement, the perfect supercell falls by 1.78 eV in PBEsol, so at the search's rough settings the crystal itself isn't stable.", "The study goes on without counting those runs of the defect, so none of the numbers below is settled. That leaves no calculated state at a charge of 0, though one there may be stable. It may lie far lower, so any formation energy below may be far too high, and any charge beyond those that were calculated is a guess. Started from the distortion around one of the defect's states, the perfect supercell falls by 1.77 eV in PBEsol, and each state's energy may hold a gain of that kind. As the Fermi level rises through the gap, the defect's charge goes from +2 to +1, then 0. (+2/+1) lies 3.05 eV above the valence-band top and 2.03 eV below the conduction-band bottom: its electron traps itself on a pair of Sc that were 4.26 Å apart. That comes from the closed shell's own orbital, counted from the band edge, which avoids the self-interaction that spreads such a carrier. This level moves with that edge, so HSE06's shift is no part of its depth. In our tests an electron that spreads this far over its neighbours came out up to 1 eV deeper than in HSE06, where that charge often wasn't stable. (+1/0) isn't settled: at a charge of 0, a state that holds its electron may be missing. It isn't known whether the defect can turn negative.", "At a charge of +2, its 2 nearest Sc (at first 2.00 Å away) move about 0.15 Å outwards. At a charge of +1 the defect has the trapped electron. It is shared by two Sc, which close from 4.26 to 4.04 Å and hold 28% and 26% of its orbital.", "Formation energy, not settled: 1.15 eV with the Fermi level in mid-gap (−3.93 eV at the valence-band top and 4.19 eV or less at the conduction-band bottom), under the conditions of growth that favour the defect most, with a chemical potential, counted from the element at 0 K, of −2.28 eV for O, in equilibrium with solid Sr₃TeO₆ from the Materials Project, solid SrTe from the Materials Project and solid SrSc₂O₄ from the Materials Project. Under the conditions that favour it least, it costs 1.18 eV more. Where the energy is below zero, the defect would form until it had moved the Fermi level.", "At a charge of +1 the defect can capture a hole from the valence-band top, which frees 3.05 eV. Its luminescence isn't settled, since its levels aren't, so these numbers are only for information. The atoms then move, by 2.7 amu^½ Å in mass-weighted distance, and give 1.11 eV to phonons, so the emission peaks at 1.94 eV. Of that relaxation, 0.37 eV is the correction for the cell's size, mostly for the ions' polarisation beyond it. The motion and its forces are only those within the cell. By the forces that set off that motion, the phonons' mean energy is 57 meV, and so the Huang–Rhys factor is 20. That makes the band 0.59 eV wide at half its height in the cold, and 0.66 eV at 300 K. The two states' parabolas cross 0.85 eV up, which is the classical barrier to capture without light. Any error in HSE06's gap passes into these energies.", "At a charge of +1 and 0 at least one starting structure didn't settle, or rearranged the whole cell, and is left out.", "These further numbers aren't settled. States at a charge of +1 and 0 aren't counted, since the whole cell rearranged. If they are counted, then by r²SCAN's own states, at +2, +1 and 0, without the trapped one, (+2/+1) lies 1.97 eV below the conduction-band bottom, and (+1/0) lies 1.75 eV below the conduction-band bottom. A rearranged cell's energy may include the 1.78 eV that the perfect supercell gains too."]}, "run_times": {"this_property": ["Our DFT code, r²SCAN single point (15 atoms, 4×4×4 k-mesh): 8 s on 4 vCPUs (Intel Xeon).", "Our DFT code, HSE06 single point with band energies (15 atoms, 36 k-points, bands at 2 k-points): 50 s on 16 vCPUs (Intel Xeon).", "Our DFT code, r²SCAN single point with band energies (15 atoms, 100 k-points, bands at 4 k-points): 9 s on 4 vCPUs (Intel Xeon).", "Our DFT code, r²SCAN DFPT Γ-point phonons, permittivity and Born charges with their ground state (15 atoms, 4×4×4 k-mesh, further k-points of its own for the field's response): 31 s on 16 vCPUs (Intel Xeon).", "pydefect, finite-size charge corrections, 9 runs: 2 to 4 s each on 4 vCPUs, summing to 23 s.", "Its runs, timed or not, include those on the perfect crystal, and any on an element, but not those behind its hull of competing phases."]}}